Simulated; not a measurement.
{"property": "migration barrier of a dopant or an impurity", "host": "Rh", "host_structure": "fcc", "guest": "Al", "defect": "Al on a site of Rh, paired with a vacancy of Rh", "definition": "The highest point of the lowest path that was found on which the guest can travel without end in at least one direction, counted from the defect's lowest form (a form is a relaxed local minimum). As for diffusion in equilibrium, the path needn't pass through that form, though a guest that starts there has to get out of it first. Only paths on which the vacancy stays within 3.9 Å of the guest's site count, so the path has any way that the vacancy needs round the guest as well as their exchange. It leaves out the energy to form the vacancy.", "method": "Plane-wave PAW DFT in our DFT code, on the host's r²SCAN lattice, with the supercell fixed and all atoms free. Forms were relaxed from many starts and joined by climbing-image elastic bands, in r²SCAN at 420 eV, in 108 sites with 2×2×2 k-points. In all it took 7 relaxations and 8 bands in r²SCAN. r²SCAN's barrier is from single points on the deciding structures, at 520 eV with 4×4×4 k-points. It has no spin polarisation. There is no zero-point, thermal, spin–orbit or added dispersion term.", "known_errors": "r²SCAN missed 10 measured activation energies of solutes in Cu and Al by 0.23 eV on average (at worst 0.56 too low). No other host was checked. The search can miss a lower form or path. A second one, with other random starts and twice the effort, moved 3 of 97 barriers by over 0.1 eV. VASP, on the same structures, came within 0.02 eV of 18 r²SCAN barriers of closed-shell defects in hosts with a gap, on average, and 0.11 at worst.", "migration_barrier_eV": {"r2SCAN": 1.62}, "r2SCAN_barrier_is_for_travel": "in all three dimensions", "highest_hop_in_which_the_guest_moves": {"top_over_the_lowest_form_eV": {"r2SCAN": 0.76}, "top_over_its_own_lower_end_in_r2SCAN_as_relaxed_eV": 0.75}, "diffusion_by_thermal_vacancies": {"about": "The activation energy is the formation energy, less the binding (positive if they attract), plus the migration barrier, all in r²SCAN.", "r2SCAN_vacancy_formation_eV": 1.81, "r2SCAN_binding_of_the_lowest_pair_eV": -0.03, "r2SCAN_activation_energy_eV": 3.46}, "directions": {"about": "These are r²SCAN's as relaxed, and those by extent count from form A. Directions and planes are in the conventional cell, and stand for their equivalents, which together may span more dimensions than one path does. All but the lowest had a lighter search, and so are upper bounds.", "r2SCAN_barriers_by_extent_of_travel_eV": {"in all three dimensions": 1.54}}, "path": {"about": "Structures and energies here are r²SCAN's as relaxed, before the final single points, and energies count from form A. A letter stands for all of a form's copies by symmetry, and a hop may be taken either way. Up to five of the lowest forms are listed, with those on the path. Other atoms than those named may lie well off their sites.", "forms": {"A": {"r2SCAN_energy_eV": 0.0, "is": "Al on a site of Rh, with a site of Rh empty 2.7 Å from its own. Nearest to the guest are 11 Rh at 2.63 to 2.74 Å."}, "B": {"r2SCAN_energy_eV": 0.08, "is": "Al on a site of Rh, with a site of Rh empty 3.8 Å from its own. Nearest to the guest are 12 Rh at 2.67 to 2.69 Å."}}, "hops": [{"hop": 1, "between": ["A", "A"], "largest_moves": "Rh by 2.6 Å", "r2SCAN_energies_along_it_eV": [0.0, 0.28, 1.17, 1.54, 1.29, 0.73, 0.28, 0.0], "is_the_highest": true}, {"hop": 2, "between": ["A", "A"], "largest_moves": "Al by 2.5 Å", "r2SCAN_energies_along_it_eV": [0.0, 0.2, 0.61, 0.75, 0.59, 0.2, 0.0]}], "a_sequence_of_hops_that_repeats": [1, 2], "at_the_highest_saddle": "Nearest to the guest are 11 Rh at 2.40 to 2.86 Å."}, "r2SCAN_as_relaxed_by_sites_in_the_supercell_eV": {"108": 1.54}, "structures": {"about": "The cells are the host's r²SCAN ones. The atoms are those within 4.5 Å of the guest, in Å from it, as r²SCAN relaxed them. The saddle needn't lie beside the lowest form.", "space_group": "Fm-3m (225)", "conventional_cell_ang": [[3.8, 0.0, 0.0], [0.0, 3.8, 0.0], [0.0, 0.0, 3.8]], "supercell_ang": [[0.0, 0.0, 11.4], [11.4, 0.0, 0.0], [0.0, 11.4, 0.0]], "lowest_form": ["Al 0.00 0.00 0.00", "Rh 1.84 -0.02 1.88", "Rh 1.84 -0.02 -1.88", "Rh -0.02 1.85 1.88", "Rh -0.02 1.84 -1.88", "Rh -1.92 1.85 0.00", "Rh 1.85 -1.92 0.00", "Rh -1.94 -0.05 1.89", "Rh -0.05 -1.94 1.89", "Rh -0.05 -1.94 -1.89", "Rh -1.94 -0.05 -1.89", "Rh -1.94 -1.94 0.00", "Rh 3.71 -0.02 0.00", "Rh -0.02 3.71 0.00", "Rh -0.05 -0.05 3.79", "Rh -0.05 -0.05 -3.79", "Rh -0.05 -3.84 0.00", "Rh -3.84 -0.05 0.00"], "highest_saddle": ["Al 0.00 0.00 0.00", "Rh 2.00 0.94 0.94", "Rh -1.72 0.07 -1.85", "Rh -1.72 -1.85 0.07", "Rh 0.20 -1.83 -1.83", "Rh -1.70 1.98 0.07", "Rh -1.70 0.07 1.98", "Rh 0.23 1.97 -1.78", "Rh 0.23 -1.78 1.97", "Rh 2.10 0.12 -1.74", "Rh 2.10 -1.74 0.12", "Rh 0.08 2.02 2.02", "Rh -3.59 0.07 0.08", "Rh 0.22 0.08 -3.71", "Rh 0.22 -3.71 0.08", "Rh 0.22 3.85 0.07", "Rh 0.22 0.07 3.85", "Rh 4.12 0.04 0.04", "Rh -3.59 -1.84 -1.84", "Rh -1.70 -1.83 -3.73", "Rh -1.70 -3.73 -1.83", "Rh -3.60 1.98 -1.84", "Rh -3.60 -1.84 1.98"]}, "warnings_in_any_run_including_those_set_aside": {"cutoff_below_recommended": "The cutoff of 420 eV is below the recommended 500 eV."}, "run_times": ["a stretch of the search, which is many r²SCAN relaxations and elastic bands, in our DFT code, 2 runs (107 atoms): 1,739 to 6,213 s each on 16 vCPUs (AMD EPYC).", "r²SCAN single point, at the higher cutoff and on the finer mesh, in our DFT code, 4 runs (107 atoms): 379 to 473 s each on 16 vCPUs (AMD EPYC).", "r²SCAN relaxation and single point of a cell without the pair, in our DFT code, 3 runs (107 to 108 atoms): 448 to 477 s each on 16 vCPUs (AMD EPYC)."]}